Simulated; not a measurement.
{"formula": "Y(SeO3)F", "space_group": "P2_1/c", "property": "Seebeck coefficient against doping and temperature", "of": {"carriers": "holes"}, "method": {"name": "Boltzmann equation at a constant relaxation time, on r²SCAN's bands with spin–orbit coupling", "program": "The DFT code and BoltzTraP2 26.3.1", "known_error": "In our only tests with gaps over 1 eV in r²SCAN, on three oxides and TiCoSb, whose gaps reach 2.2 eV, it fell short of all 14 measured coefficients, typically by a third."}, "notes": ["BoltzTraP2 interpolated the bands from 188 k-points that symmetry leaves distinct, and misses further points near the edges by about 1 meV.", "Each mass is that of one parabolic band with as many holes and the same conductivity or Seebeck coefficient.", "The values without an axis are for grains of all orientations side by side. In so low a symmetry the axes are the conductivity's principal ones, which are found anew at each doping and temperature.", "While one sign of carrier conducts, the coefficient depends on how the relaxation time changes with energy, and not on its length. The second set of values has scattering in proportion to the density of states, which in doped crystals missed measurements by more, nearly always falling short, and sometimes had the wrong sign.", "Doping only moves the Fermi level in the static crystal's bands, which is crude at 10²¹ per cm³. Phonon drag and polarons are left out, and whether the crystal can be so doped or so heated isn't calculated.", "The remaining notes are on the crystal's structure and ground state.", "The gap in r²SCAN is typically 20 to 30% too narrow, by our tests."], "caution": "Some of these results are doubtful; see the notes after them.", "values": {"net_doping_per_cm3": [1e+18, 1e+19, 1e+20, 1e+21], "seebeck_coefficient_microvolt_per_K": {"300 K": [736, 537, 340, 147], "600 K": [790, 592, 393, 194], "900 K": [813, 615, 416, 216]}, "seebeck_coefficient_with_scattering_by_density_of_states_microvolt_per_K": {"300 K": [696, 498, 302, 124], "600 K": [781, 582, 384, 192], "900 K": [819, 620, 422, 226]}, "seebeck_coefficient_by_axis_microvolt_per_K": {"best conducting": {"300 K": [724, 526, 328, 136], "600 K": [782, 584, 385, 187], "900 K": [807, 609, 410, 211]}, "second": {"300 K": [746, 548, 351, 160], "600 K": [798, 599, 400, 201], "900 K": [830, 631, 432, 230]}, "third": {"300 K": [789, 590, 391, 187], "600 K": [815, 616, 417, 214], "900 K": [817, 619, 420, 219]}}, "conductivity_over_relaxation_time_1e18_per_ohm_m_s": {"300 K": [0.0079, 0.078, 0.77, 6.8], "600 K": [0.0055, 0.055, 0.55, 5.0], "900 K": [0.0043, 0.043, 0.43, 4.0]}, "conductivity_over_relaxation_time_by_axis_1e18_per_ohm_m_s": {"best conducting": {"300 K": [0.017, 0.17, 1.7, 14], "600 K": [0.011, 0.11, 1.1, 9.8], "900 K": [0.0084, 0.084, 0.83, 7.7]}, "second": {"300 K": [0.0037, 0.037, 0.37, 3.4], "600 K": [0.0029, 0.029, 0.28, 2.7], "900 K": [0.0023, 0.023, 0.23, 2.2]}, "third": {"300 K": [0.0028, 0.028, 0.28, 3.0], "600 K": [0.0027, 0.027, 0.27, 2.6], "900 K": [0.0023, 0.023, 0.23, 2.2]}}, "fermi_level_below_the_valence_band_top_eV": {"300 K": [-0.17, -0.11, -0.05, 0.03], "600 K": [-0.38, -0.26, -0.14, -0.01], "900 K": [-0.61, -0.44, -0.26, -0.07]}, "conductivity_mass_in_electron_masses": {"300 K": [3.6, 3.6, 3.6, 4.2], "600 K": [5.1, 5.1, 5.1, 5.6], "900 K": [6.5, 6.5, 6.5, 7.0]}, "seebeck_mass_in_electron_masses": {"300 K": [6.5, 6.5, 6.5, 6.0], "600 K": [5.0, 5.0, 4.9, 4.6], "900 K": [4.0, 4.0, 3.9, 3.7]}, "highest_power_factor_over_relaxation_time_1e10_W_per_m_K2_s": {"300 K": 15, "600 K": 19, "900 K": 19}, "doping_at_that_power_factor_per_cm3": {"300 K": 7e+20, "600 K": 1e+21, "900 K": 1e+21}, "seebeck_coefficient_at_that_power_factor_microvolt_per_K": {"300 K": 181, "600 K": 194, "900 K": 216}, "gap_of_these_bands_eV": 4.81}, "structure": {"cell": {"a": 6.589, "b": 6.911, "c": 7.193, "beta": 98.97}, "sites": [["Y", "4e", 0.1407, 0.1399, 0.324], ["Se", "4e", 0.3522, 0.6181, 0.2893], ["O", "4e", 0.1761, 0.032, 0.6495], ["O", "4e", 0.1781, 0.6957, 0.7804], ["O", "4e", 0.488, 0.1848, 0.3602], ["F", "4e", 0.166, 0.1167, 0.0241]], "relaxed_in": "r²SCAN", "starting_structure": "a calculated one from the Materials Project"}, "ground_state": {"method": "r²SCAN", "program": "dft", "energy_above_hull_meV_per_atom": 3, "magnetic_order": "none"}, "notes_on_the_results": {"notes": ["The bands have a gap of 4.81 eV, against a gap of 4.84 eV without spin–orbit coupling.", "Within 0.3 eV of their top, the valence bands have maxima at Γ (one valley), at the zone-boundary point k = (0, 0.5, 0) (one valley, 0.03 eV lower) and at a point near k = (0.05, 0, −0.33) (2 valleys, 0.28 eV lower). Here k is in the reciprocal axes of the conventional cell. Valleys with a barrier of under 15 meV between them count as one.", "The highest power factor is sought among the dopings of 10¹⁷ to 10²¹ per cm³ that give the coefficient the carriers' own sign, and leave the Fermi level within 0.5 eV of the gap. At 600 and 900 K it is still rising at one of those limits."]}, "run_times": {"this_property": ["r²SCAN+SOC single point with band energies, 3 runs (24 atoms, 36 k-points): from 37 s (bands at 44 k-points) to 63 s (bands at 92 k-points) on 16 vCPUs (AMD EPYC), summing to 2.6 min.", "BoltzTraP2, band interpolation and Boltzmann transport (24 atoms, 16 bands, 188 irreducible k-points): 5 s on 4 vCPUs (AMD EPYC).", "BoltzTraP2, band interpolation and search for valleys (24 atoms, 16 bands, 188 irreducible k-points): 3 s on 4 vCPUs (AMD EPYC).", "Together these used 42 vCPU-minutes."]}}